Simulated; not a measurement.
{"formula": "Gd2PtAl4Ge2", "space_group": "I4/mmm", "property": "Bader charges", "method": {"name": "r²SCAN, with Bader's analysis of the density", "program": "our DFT code", "known_error": "In our tests on over 100 crystals, our DFT code's and VASP's mean charges of an element differed by 0.01 e in the median, and by about 0.3 e at most, in perchlorates, where our DFT code's match a calculation with all the electrons."}, "notes": ["A Bader charge is not an oxidation state: in a salt it's usually smaller, and in an alloy it also counts how the atoms share the space.", "Our own script averages the atoms' charges, and gives any maximum of the density on a bond between two like atoms of a non-metal or metalloid to those atoms.", "Electrons between the atoms, as in an electride, count as an atom's unless the density has a maximum there.", "The values leave out spin–orbit coupling.", "The remaining notes are on the crystal's structure and ground state.", "r²SCAN can choose the wrong magnetic order in a metal."], "caution": "The crystal's structure or ground state is in some doubt; see the notes after the results.", "values": {"mean_charges_e": {"Gd": 1.33, "Pt": -4.87, "Al": 1.62, "Ge": -2.13}, "mean_basin_volumes_Å3": {"Gd": 19.4, "Pt": 39.8, "Al": 8.7, "Ge": 30.9}}, "structure": {"cell": {"a": 4.232, "c": 19.574}, "sites": [["Gd", "4e", 0, 0, 0.1867], ["Pt", "2a", 0, 0, 0], ["Al", "8g", 0, 0.5, 0.0701], ["Ge", "4e", 0, 0, 0.3389]], "relaxed_in": "r²SCAN", "starting_structure": "a calculated one, made by putting other elements into a structure from the Materials Project or the Crystallography Open Database and relaxing it with the learned potential PET-OMat"}, "ground_state": {"method": "r²SCAN", "program": "our DFT code", "energy_above_hull_meV_per_atom": 0, "magnetic_order": "antiferromagnetic"}, "notes_on_the_results": {"notes": ["The remaining notes are on the crystal's structure and ground state.", "In its magnetic order, a distortion strains the crystal by up to 0.3%, which is averaged out in the structure that is given."]}, "run_times": {"this_property": ["Our DFT code, r²SCAN single point with Bader charges (18 atoms, 288 k-points, spin-polarised): 10 min on 16 vCPUs (Intel Xeon)."]}}